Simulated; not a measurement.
{"formula": "Pd8Zn2S", "space_group": "Immm", "property": "orbital make-up of the electronic states", "method": {"name": "r²SCAN, with Löwdin's projections of the states", "program": "our DFT code", "known_error": "In our tests on 61 crystals, our DFT code and VASP agreed within 0.05 eV on a centre and 1 point on a share nine times in ten, but another choice of orbitals often changes a share by 10 to 60% of itself, and typically moves a centre by 0.1 eV, or by 0.3 for an early metal's d and 0.7 for a metal's p."}, "notes": ["Our DFT code projects the states on free atoms' orbitals, made orthogonal by Löwdin's method, and our own script averages over energy, so counts and shares are approximate.", "A shell's centre is the mean energy of the middle 80% of its filled states, over all its element's atoms, and its marks are the means around their 10% and 90% points. Its count includes its share of the bonds, so a formally empty shell has one too.", "In our tests against measurement (in arXiv:1505.05245 and arXiv:2007.11150), r²SCAN put the d states of Zn and Cd 1.6 to 3.2 eV too high.", "Energies are from the Fermi level, and states are counted down to −12 eV, or −17 for Zn 3d and S 3p. A shell may have gaps between its marks, so its centre is a mean and needn't be a level. Weight in a distant band can pull a mark far out, and the centre too.", "Densities of states are of both spins, and are converged to about 5%, except beside narrow peaks and in dips. Those at the Fermi level are averaged over about 0.1 eV, so beside a steep edge they take in its tail.", "The rest of the states lies in shells that aren't named, such as most elements' outer s, or in no orbital, as between the atoms. Most metals' empty p shells aren't projected on, so their neighbours' counts and shares take in part of that weight."], "structure": {"cell": {"a": 4.436, "b": 5.583, "c": 13.188}, "sites": [["Pd", "4g", 0, 0.2561, 0], ["Pd", "4i", 0, 0, 0.1877], ["Pd", "8l", 0, 0.2422, 0.3637], ["Zn", "4j", 0.5, 0, 0.315], ["S", "2b", 0, 0.5, 0.5]], "relaxed_in": "r²SCAN", "starting_structure": "a calculated one from the Alexandria database"}, "values": {"filled_shells": {"Pd 4d": {"electrons_per_atom": 9.4, "centre_eV": -2.7, "lower_mark_eV": -4.9, "upper_mark_eV": -0.9}, "Zn 3d": {"electrons_per_atom": 10.0, "centre_eV": -6.95, "lower_mark_eV": -7.1, "upper_mark_eV": -6.4}, "S 3p": {"electrons_per_atom": 4.3, "centre_eV": -6.03, "lower_mark_eV": -7.5, "upper_mark_eV": -1.1}}, "states_at_the_fermi_level_per_eV_per_atom": 0.37, "mean_states_per_eV_per_atom_in_ranges_from_the_fermi_level": {"−1.5 to 0 eV": 1.19, "−0.3 to 0 eV": 0.46, "0 to 0.3 eV": 0.38, "0 to 1.5 eV": 0.31}, "shares_at_the_fermi_level_percent": {"Pd 4d": 64, "S 3p": 13, "the rest": 23}, "states_at_the_fermi_level_per_eV_per_atom_of_its_element": {"Pd 4d": 0.32, "Zn 3d": 0.007, "S 3p": 0.54}}, "ground_state": {"method": "r²SCAN", "program": "our DFT code", "energy_above_hull_meV_per_atom": 51, "magnetic_order": "none"}, "notes_on_the_results": {"notes": ["Within 1.5 eV of the Fermi level the density of states, per eV and atom and averaged over about 0.1 eV, is highest (2.23) at −1.25 eV. Within 1.5 eV of the Fermi level it is lowest (0.22) at +0.95 eV."]}, "run_times": {"this_property": ["Our DFT code, r²SCAN single point with density of states (11 atoms, 9×9×9 k-mesh, 16×16×16 k-mesh for the density of states): 64 s on 16 vCPUs (Intel Xeon)."]}}